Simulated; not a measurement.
{"formula": "LiGe2N3", "space_group": "Cmc2_1", "property": "surface energy and band edges", "of": {"face": "(1 0 0)", "termination": "N, with Ge at 0.23 Å beneath it as cut"}, "method": {"name": "r²SCAN on a slab, with HSE06 for the band edges that are marked so", "program": "dft", "known_error": "In our tests on ten faces, ionisation energies were on average 0.4 eV off in HSE06 and 0.8 in r²SCAN, and up to 1.1 and 1.7 too low (MgO), and seven faces' affinities 0.3 and 0.4 eV off on average, and up to 0.9 and 1.2; the surface energy is untested."}, "notes": ["The band edges are the crystal's own, and leave out the face's states in the gap.", "The cut breaks 14.4 Ge–N (1.87 Å) bonds per nm², for the two new faces together.", "The slab is bare and stoichiometric. A learned potential (PET-OMat) chose its cut and starting positions, from which r²SCAN relaxed it, with its middle held. A reconstruction may have been missed.", "The remaining notes are on the crystal's structure and ground state.", "The gap in r²SCAN is typically 20 to 30% too narrow, by our tests."], "structure": {"cell": {"a": 9.542, "b": 5.514, "c": 5.046}, "sites": [["Li", "4a", 0, 0.158, 0], ["Ge", "8b", 0.1635, 0.3332, 0.4952], ["N", "4a", 0, 0.2016, 0.5971], ["N", "8b", 0.1874, 0.3518, 0.1269]], "relaxed_in": "r²SCAN", "starting_structure": "a calculated one from the Materials Project", "slab": {"atoms": 60, "thickness_A": 23.9, "surface_cell": {"a": 5.05, "b": 5.51, "gamma": 90.0}}}, "values": {"surface_energy_J_per_m2": 2.3, "ionisation_energy_eV": 7.08, "electron_affinity_eV": 3.6, "ionisation_energy_hse06_eV": 7.58, "electron_affinity_hse06_eV": 3.21, "gap_at_face_eV": 2.93, "filled_surface_states_above_valence_top_eV": 0.21, "empty_surface_states_below_conduction_bottom_eV": 0.34, "tensile_surface_stress_averaged_over_directions_N_per_m": -1.7, "outer_atoms_move_out_from_slab_middle_A": {"N": 0.02}}, "ground_state": {"method": "r²SCAN", "program": "dft", "energy_above_hull_meV_per_atom": 0, "magnetic_order": "none"}, "run_times": {"this_property": ["The learned potential PET-OMat, first guess at the structure, which DFT may not use (12 atoms): 7 s on 4 vCPUs (AMD EPYC).", "The learned potential PET-OMat, screening and relaxations of candidate slabs, 4 runs (at most 128 atoms): from 99 s (1 face) to 9.1 min (12 faces) on 16 vCPUs (AMD EPYC), summing to 16 min.", "r²SCAN relaxation in a fixed cell, 2 runs (cell with vacuum): 41 s (48 atoms, 8 k-points, 6 steps) and 73 s (36 atoms, 12 k-points, 5 steps) on 4 vCPUs.", "r²SCAN single point, 4 runs: from 12 s (12 atoms, 108 k-points) to 48 s (48 atoms, 12 k-points, cell with vacuum) on 4 vCPUs (Intel Xeon), summing to 1.8 min.", "r²SCAN relaxation in a fixed cell, 4 runs (cell with vacuum): from 14 s (36 atoms, 12 k-points, 5 steps) to 28 s (72 atoms, 8 k-points, 5 steps) on 16 vCPUs (AMD EPYC), summing to 91 s.", "r²SCAN single point, 6 runs: from 12 s (12 atoms, 1,300 k-points) to 56 s (48 atoms, 100 k-points, cell with vacuum) on 16 vCPUs (AMD EPYC), summing to 2.6 min.", "r²SCAN single point, 6 runs: from 9 s (12 atoms, 80 k-points) to 41 s (36 atoms, 16 k-points, cell with vacuum) on 4 vCPUs (AMD EPYC), summing to 2.3 min.", "r²SCAN single point with band energies, 3 runs (cell with vacuum): from 45 s (60 atoms, 16 k-points, bands at 28 k-points) to 56 s (72 atoms, 12 k-points, bands at 18 k-points) on 16 vCPUs (AMD EPYC), summing to 2.5 min.", "r²SCAN single point with band energies, 2 runs (12 atoms, bands at 1 k-point): 7 s (48 k-points) and 8 s (64 k-points) on 4 vCPUs (AMD EPYC).", "HSE06 single point with band energies (12 atoms, 48 k-points, bands at 2 k-points): 17 s on 16 vCPUs (AMD EPYC).", "HSE06 single point, 3 runs (cell with vacuum): from 45 s (36 atoms, 9 k-points) to 56 s (48 atoms, 6 k-points) on 16 vCPUs (AMD EPYC), summing to 2.5 min.", "Together these used 7.1 vCPU-hours.", "These runs were for 4 cuts of its faces together."]}}